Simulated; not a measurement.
{"formula": "Ti6CuZn", "space_group": "P4/mmm", "property": "orbital make-up of the electronic states", "method": {"name": "r²SCAN, with Löwdin's projections of the states", "program": "our DFT code", "known_error": "In our tests on 61 crystals, our DFT code and VASP agreed within 0.05 eV on a centre and 1 point on a share nine times in ten, but another choice of orbitals often changes a share by 10 to 60% of itself, and typically moves a centre by 0.1 eV, or by 0.3 for an early metal's d and 0.7 for a metal's p."}, "notes": ["Our DFT code projects the states on free atoms' orbitals, made orthogonal by Löwdin's method, and our own script averages over energy, so counts and shares are approximate.", "A shell's centre is the mean energy of the middle 80% of its filled states, over all its element's atoms, and its marks are the means around their 10% and 90% points. Its count includes its share of the bonds, so a formally empty shell has one too.", "In our tests against measurement (in arXiv:1505.05245 and arXiv:2007.11150), r²SCAN put the d states of Zn and Cd 1.6 to 3.2 eV too high.", "Energies are from the Fermi level, and states are counted down to −12 eV, or −17 for Ti 3d and Zn 3d. A shell may have gaps between its marks, so its centre is a mean and needn't be a level. Weight in a distant band can pull a mark far out, and the centre too.", "Densities of states are of both spins, and are converged to about 5%, except beside narrow peaks and in dips. Those at the Fermi level are averaged over about 0.1 eV, so beside a steep edge they take in its tail.", "The rest of the states lies in shells that aren't named, such as most elements' outer s, or in no orbital, as between the atoms. Most metals' empty p shells aren't projected on, so their neighbours' counts and shares take in part of that weight."], "caution": "The crystal's structure or ground state is in some doubt; see the notes after the results.", "structure": {"cell": {"a": 3.989, "c": 7.976}, "sites": [["Ti", "1a", 0, 0, 0], ["Ti", "1b", 0, 0, 0.5], ["Ti", "4i", 0, 0.5, 0.247], ["Cu", "1c", 0.5, 0.5, 0], ["Zn", "1d", 0.5, 0.5, 0.5]], "relaxed_in": "r²SCAN", "starting_structure": "a calculated one from the Alexandria database"}, "values": {"filled_shells": {"Ti 3d": {"electrons_per_atom": 3.0, "centre_eV": -1.13, "lower_mark_eV": -3.2, "upper_mark_eV": -0.2}, "Cu 3d": {"electrons_per_atom": 9.6, "centre_eV": -3.19, "lower_mark_eV": -3.5, "upper_mark_eV": -2.3}, "Zn 3d": {"electrons_per_atom": 9.9, "centre_eV": -6.9, "lower_mark_eV": -7.0, "upper_mark_eV": -6.8}}, "states_at_the_fermi_level_per_eV_per_atom": 1.2, "mean_states_per_eV_per_atom_in_ranges_from_the_fermi_level": {"−1.5 to 0 eV": 1.31, "−0.3 to 0 eV": 1.44, "0 to 0.3 eV": 0.89, "0 to 1.5 eV": 1.05}, "shares_at_the_fermi_level_percent": {"Ti 3d": 86, "Cu 3d": 2, "the rest": 12}, "states_at_the_fermi_level_per_eV_per_atom_of_its_element": {"Ti 3d": 1.37, "Cu 3d": 0.23, "Zn 3d": 0.026}}, "ground_state": {"method": "r²SCAN", "program": "our DFT code", "energy_above_hull_meV_per_atom": 74, "magnetic_order": "antiferromagnetic"}, "notes_on_the_results": {"notes": ["Within 1.5 eV of the Fermi level the density of states, per eV and atom and averaged over about 0.1 eV, is highest (1.78) at −0.35 eV. It stays above half of that from −1.43 to +0.13 eV. Within 1.5 eV of the Fermi level it is lowest (0.52) at the lower end of that range.", "The remaining notes are on the crystal's structure and ground state.", "DFT often gives a metal weak moments that the real one lacks, so this one's may not be real.", "In its magnetic order, a distortion strains the crystal by up to 0.3%, which is averaged out in the structure that is given."]}, "run_times": {"this_property": ["Our DFT code, r²SCAN single point with density of states (16 atoms, 225 k-points, 1,377-point k-mesh for the density of states, spin-polarised): 69 s on 16 vCPUs (AMD EPYC)."]}}